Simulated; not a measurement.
{"series": "W on B's site in BAs, at each charge, as a scatterer of heat", "what_changes": "the charge", "about": "These values are gathered from the members' own records, and the series may have further members that aren't given here. A pair of members is compared in the methods that have both. The methods disagree on it if two put it in opposite orders, each by more than any stated margin, and it's otherwise too close to tell if one is within that margin. Signs are counted likewise. A percentage is null where the mean size is within the margin. Agreement between methods doesn't show that they're right.", "quantities": [{"quantity": "the thermal resistivity that 1e20 defects per cm³ add at 300 K, in m K/kW", "methods_and_checks": ["Each value is from VASP's force constants in that method, our T-matrix for one defect, and phono3py's Boltzmann equation, with our own sum over the three lowest branches. HSE06 and PBEsol take part of their force constants from r²SCAN, so the three aren't independent. Scattering by free carriers is left out, and for dopants that give them the measured added resistivity is typically four times r²SCAN's. For other impurities r²SCAN's is typically off by a factor of 1.6, either way. Both missed our pass mark of 1.5. Defects nearly always lower the conductivity, so the tally of signs says little here."], "members": [{"member": "a charge of +1", "r²SCAN": 10.1, "HSE06": 9.94, "PBEsol": 10.2}, {"member": "a charge of −1", "note": "It's rough in r²SCAN and PBEsol, for a reason that its own record gives. In r²SCAN the guest has moved 2.0 Å off the site of the B that it replaces, so it isn't a plain substitution, and is more like an interstitial beside a vacancy.", "r²SCAN": 16.3, "PBEsol": 16.3}], "agreement": {"all methods": {"on_each_member's_sign": {"agree": 2, "disagree": 0}, "on_each_pair's_order": {"agree": 1, "disagree": 0}}, "PBEsol against r²SCAN": {"on_each_member's_sign": {"agree": 2, "disagree": 0}, "on_each_pair's_order": {"agree": 1, "disagree": 0}, "mean_difference": 0.05, "mean_absolute_difference_as_percent_of_the_mean_size": 0.4, "mean_absolute_difference_in_changes_between_members_as_percent_of_their_mean_size": 1.6}}}, {"quantity": "the fall in the conductivity, as a mean over directions, at 300 K with 1e20 defects per cm³, in per cent", "methods_and_checks": ["Each value is from VASP's force constants in that method, our T-matrix for one defect, and phono3py's Boltzmann equation, with our own sum over the three lowest branches. HSE06 and PBEsol take part of their force constants from r²SCAN, so the three aren't independent. Scattering by free carriers is left out, and for dopants that give them the measured added resistivity is typically four times r²SCAN's. For other impurities r²SCAN's is typically off by a factor of 1.6, either way. Both missed our pass mark of 1.5. Defects nearly always lower the conductivity, so the tally of signs says little here."], "members": [{"member": "a charge of +1", "r²SCAN": 93.6, "HSE06": 94.1, "PBEsol": 92.7}, {"member": "a charge of −1", "note": "It's rough in r²SCAN and PBEsol, for a reason that its own record gives. In r²SCAN the guest has moved 2.0 Å off the site of the B that it replaces, so it isn't a plain substitution, and is more like an interstitial beside a vacancy.", "r²SCAN": 95.9, "PBEsol": 95.3}], "agreement": {"margin": 1.0, "all methods": {"on_each_member's_sign": {"agree": 2, "disagree": 0}, "on_each_pair's_order": {"agree": 1, "disagree": 0}}, "PBEsol against r²SCAN": {"on_each_member's_sign": {"agree": 2, "disagree": 0}, "on_each_pair's_order": {"agree": 1, "disagree": 0}, "mean_difference": -0.75, "mean_absolute_difference_as_percent_of_the_mean_size": 0.8, "mean_absolute_difference_in_changes_between_members_as_percent_of_their_mean_size": 13.0}}}, {"quantity": "the guest's mean stiffness against being moved alone, as a change in per cent from that of the atom that it replaces", "methods_and_checks": ["Each value is from VASP's force constants in that method, our T-matrix for one defect, and phono3py's Boltzmann equation, with our own sum over the three lowest branches. HSE06 and PBEsol take part of their force constants from r²SCAN, so the three aren't independent. Scattering by free carriers is left out, and for dopants that give them the measured added resistivity is typically four times r²SCAN's. For other impurities r²SCAN's is typically off by a factor of 1.6, either way. Both missed our pass mark of 1.5."], "members": [{"member": "a charge of +1", "r²SCAN": 41.0, "HSE06": 33.0, "PBEsol": 38.0}, {"member": "a charge of −1", "note": "It's rough in r²SCAN and PBEsol, for a reason that its own record gives. In r²SCAN the guest has moved 2.0 Å off the site of the B that it replaces, so it isn't a plain substitution, and is more like an interstitial beside a vacancy.", "r²SCAN": 67.0, "PBEsol": 71.0}], "agreement": {"margin": 2.0, "all methods": {"on_each_member's_sign": {"agree": 2, "disagree": 0}, "on_each_pair's_order": {"agree": 1, "disagree": 0}}, "PBEsol against r²SCAN": {"on_each_member's_sign": {"agree": 2, "disagree": 0}, "on_each_pair's_order": {"agree": 1, "disagree": 0}, "mean_difference": 0.5, "mean_absolute_difference_as_percent_of_the_mean_size": 6.5, "mean_absolute_difference_in_changes_between_members_as_percent_of_their_mean_size": 26.9}}}]}